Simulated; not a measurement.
{"title": "Further dissociation, on bare Pt(111): first TiCl₄ dissociates at its bond to Cl; and in this step the fragment gives Cl to the face", "sort": "further dissociation", "process": "Steps of this sort occur in chemical vapour and atomic layer deposition. These molecules and this surface are one of many combinations that were calculated for comparison, and need not be a working process.", "equation": "TiCl₃* → TiCl₂* + Cl*", "notation": "A star marks what is bound to the surface.", "surface": "bare Pt(111), carrying the product of TiCl₄ → TiCl₃* + Cl*. Its Ti atom is bonded to three Pt of the face's own", "molecules": ["TiCl₄, titanium tetrachloride"], "series": [{"series": "on several surfaces: first TiCl₄ dissociates at its bond to Cl; and in this step the fragment gives Cl to the face", "what_changes": "the surface", "here": "bare Pt(111)"}, {"series": "on bare Pt(111): first TiL₄ dissociates at its bond to L; and in this step the fragment gives L to the face", "what_changes": "the ligand L", "here": "Cl"}, {"series": "on bare Pt(111): TiCl₄ loses one Cl after another, the first as it arrives from the gas", "what_changes": "the number of ligands already lost", "here": 1}], "method": {"slab": "The slab was cut from the bulk crystal, with 4 atomic layers. The lowest 2 are held at the bulk's places. The cell has r²SCAN+rVV10's own lattice constants. For this record DFT relaxed all but the 32 held atoms of the slab's 69 (Pt₆₄TiCl₄), in a periodic cell of 11.10 by 11.10 Å at 120° (1.07 nm²) that is 22.5 Å high.", "dft": "Plane-wave PAW DFT in our DFT code, with a cutoff of 570 eV (around which the plane waves fade out), a 3×3 mesh of k-points centred on Γ, Gaussian smearing of 0.2 eV and a dipole correction. Structures were converged on r²SCAN+rVV10's own forces, to 0.03 eV/Å unless a doubt says otherwise, by our optimiser, in which a learned potential only chooses the next point. Each energy is then a single point with a search for lower electronic states, magnetic ones included. The values in rev-vdW-DF2 and RPBE are such single points on r²SCAN+rVV10's structures, and not those methods' own minima or saddles. RPBE has no dispersion term, so can put a state that dispersion binds, as it does a large adsorbed molecule, far too high.", "search": "Paths were searched with the potential PET-MAD (PET-MAD-S 1.6, learned from r²SCAN without spin), with D3(BJ) added. From 9 choices of reacting atoms it relaxed 203 poses with the bonds half made, tried to climb from 32 of them to saddles, and drove the bonds from 20 other starts, and found 29 paths, repeats included. The choices were of these sorts: towards a Pt atom bonded to one Cl, nine Pt and one Ti; towards a Pt atom bonded to nine Pt; towards a Pt atom bonded to nine Pt and one Ti; towards a Pt atom bonded to one Cl and nine Pt. A second learned potential made 156 further searches for saddles. The path that is given began as the second potential's proposal. 10 of the lowest paths were then tried in DFT. The record gives one that runs downhill from the gas if there is one, and otherwise the lowest, preferring those without side reactions. Each saddle has a negative curvature in DFT, and was followed down on both sides. A lower path, or another reaction altogether, may exist.", "zero_point_terms": "They are harmonic, from the vibrations of 6 atoms at and around the reacting bonds, with all the others held. Each is for r²SCAN+rVV10's own states, and needn't suit a method whose value is between others.", "warnings": "The optimiser's points go through the program's interface for dynamics, which can warn of a trajectory's energy whenever the search jumps to an unrelated structure. A real change of electronic state at a given structure shows against its single point, and is then listed as a doubt."}, "known_errors": ["This sort of step hasn't been checked against measurements. Where 17 of our saddles' energies from the gas were set against experiments, mostly for small molecules on silicon and metals, r²SCAN+rVV10 was off by 0.38 eV on average (70% of their mean size), and too low in 16. On the same structures the error was 0.30 eV (55%) in rev-vdW-DF2, 0.28 eV (51%) in RPBE.", "In 97 random steps of this kind, searched with one potential, a second search with twice the tries found a path more than 0.1 eV lower, or one with no barrier, in 16, where barriers averaged 0.9 eV. Three slower ones hadn't ended, and neither search can find a mechanism that wasn't among its routes.", "On our structures, mostly of non-metals, VASP's single points repeated 133 of r²SCAN+rVV10's barriers to 0.008 eV on average (1% of their mean size), and 159 reaction energies to 0.012 eV (1%). A finer k-mesh moved such values by under 0.01 eV on average (under 1%), and by 0.17 eV at most.", "Energies are electronic ones, extrapolated to no smearing, with no zero-point, thermal or entropy terms and no spin–orbit coupling. They hold for this slab and coverage, and the slab's size wasn't varied for this case."], "doubts": ["Some of these results are doubtful; see the notes after them."], "reacting_bonds": {"site_and_mechanism": "towards a Pt atom bonded to one Cl, nine Pt and one Ti", "bonds_to_break": ["Ti65–Cl69"]}, "outcome": "One saddle was found on the path.", "values": [{"quantity": "barrier, for a part of the step", "definition": "The energy of the saddle less that of the surface before the step.", "eV": {"r²SCAN+rVV10": 0.49, "rev-vdW-DF2": 0.52, "RPBE": 0.64}, "agreement": "The slab's 2 methods with dispersion span 0.03 eV, or 6% of r²SCAN+rVV10's value.", "zero_point_term_to_add_eV": {"r²SCAN+rVV10": 0.0}}, {"quantity": "reverse barrier, for a part of the step", "definition": "The energy of the saddle less that of the path's end.", "eV": {"r²SCAN+rVV10": 0.13, "rev-vdW-DF2": 0.11, "RPBE": 0.11}, "agreement": "The slab's 2 methods with dispersion span 0.02 eV, or 15% of r²SCAN+rVV10's value.", "zero_point_term_to_add_eV": {"r²SCAN+rVV10": -0.01}}, {"quantity": "reaction energy", "definition": "The energy of the path's end less that of the surface before the step. It's negative where the step releases energy. The product is the minimum in which this path ends, and may not be the lowest.", "eV": {"r²SCAN+rVV10": 0.36, "rev-vdW-DF2": 0.42, "RPBE": 0.52}, "agreement": "The slab's 2 methods with dispersion agree on the sign, and span 0.06 eV, or 17% of r²SCAN+rVV10's value. RPBE, without dispersion, has the same sign as r²SCAN+rVV10.", "zero_point_term_to_add_eV": {"r²SCAN+rVV10": 0.0}}, {"quantity": "reaction energy to the lowest product found", "definition": "The same equation's energy, to the lowest product of a separate search over sites and conformers, which a learned potential proposed and DFT relaxed. No path to that product was calculated. This case's series take this value. Its route or site, before it relaxed: towards a Pt atom bonded to nine Pt. In it Ti65 is bonded to Cl68, Cl69, Pt58, Pt62, Pt63 and Pt57; Cl66 is bonded to Pt53, Pt52 and Pt49.", "eV": {"r²SCAN+rVV10": 0.25, "rev-vdW-DF2": 0.36, "RPBE": 0.48}, "agreement": "The slab's 2 methods with dispersion agree on the sign, and span 0.11 eV, or 44% of r²SCAN+rVV10's value. RPBE, without dispersion, has the same sign as r²SCAN+rVV10."}], "notes": ["Where two minima follow each other on the path, the saddle between them wasn't located. They can differ in conformation or in bonding.", "No rate is given, since the barrier or the vibrations that were calculated don't support one."], "states": {"about": "All of these are r²SCAN+rVV10's, unless a key names another method. An atom's number is its place in the cell, and a bonded neighbour is any atom within about 1.3 times the sum of the covalent radii, which at a saddle can be a mere contact. Energies count from the surface before the step, with any arriving gas far away. An imaginary wavenumber is from DFT's curvature along a direction that the optimiser's model gave, so its size is a lower limit. A d band's centre is taken from 10 eV below the Fermi level to 5 eV above. The dipole is the whole cell's, and is positive where its positive end is on top.", "in_order": [{"state": "the surface before the step", "is": "a minimum", "energy_eV": 0.0, "lengths_Å": {"Ti65–Cl69": 2.26}, "bonded_neighbours_Å": {"Ti65": "Cl68 2.20, Cl69 2.26, Cl66 2.27, Pt57 2.38, Pt58 2.82, Pt53 2.85", "Cl69": "Ti65 2.26, Pt58 2.63"}, "bader_charges_e": {"Ti65": 1.88, "Cl69": -0.49}, "work_function_eV": 5.69, "d_band_centres_from_the_fermi_level_eV": {"Ti65": 0.35}, "dipole_e_Å": 0.08}, {"state": "the path's start", "is": "a minimum", "energy_eV": -0.01, "lengths_Å": {"Ti65–Cl69": 2.37}, "other_bonds_since_the_reactants": "Pt62–Ti65 and Pt63–Cl69 formed, and Pt53–Ti65, Pt53–Cl66 and Pt58–Cl69 parted"}, {"state": "intermediate 1", "is": "a minimum", "energy_eV": 0.48, "lengths_Å": {"Ti65–Cl69": 3.76}, "other_bonds_since_the_reactants": "Pt61–Ti65, Pt61–Cl68, Pt62–Ti65 and Pt63–Cl69 formed, and Pt53–Ti65, Pt53–Cl66 and Pt58–Cl69 parted"}, {"state": "the saddle", "is": "a saddle", "energy_eV": 0.49, "lengths_Å": {"Ti65–Cl69": 4.24}, "imaginary_wavenumber_per_cm": 39, "bonded_neighbours_Å": {"Ti65": "Cl66 2.20, Cl68 2.26, Pt57 2.38, Pt62 2.38, Pt61 3.01, Pt58 3.13", "Cl69": "Pt63 2.32"}, "bader_charges_e": {"Ti65": 1.8, "Cl69": -0.38}, "work_function_eV": 5.85, "dipole_e_Å": -0.02, "other_bonds_since_the_reactants": "Pt61–Ti65, Pt61–Cl68, Pt62–Ti65 and Pt63–Cl69 formed, and Pt53–Ti65, Pt53–Cl66 and Pt58–Cl69 parted"}, {"state": "the path's end", "is": "a minimum", "energy_eV": 0.36, "lengths_Å": {"Ti65–Cl69": 4.85}, "bonded_neighbours_Å": {"Ti65": "Cl66 2.21, Cl68 2.23, Pt62 2.38, Pt57 2.39, Pt61 3.07, Pt58 3.13", "Cl69": "Pt52 2.41, Pt63 2.44"}, "bader_charges_e": {"Ti65": 1.81, "Cl69": -0.33}, "work_function_eV": 5.78, "dipole_e_Å": 0.02, "other_bonds_since_the_reactants": "Pt52–Cl69, Pt61–Ti65, Pt62–Ti65 and Pt63–Cl69 formed, and Pt53–Ti65, Pt53–Cl66 and Pt58–Cl69 parted"}]}, "structures": {"about": "Positions in Å of the reacting groups and the atoms that hold them, with the vacuum along +z. The slab is periodic in its plane, so two bonded atoms may be printed a cell apart. The minima and saddles are r²SCAN+rVV10's.", "the path's start": "Pt52 7.00 13.64 12.81; Pt57 5.54 6.46 12.95; Pt58 4.16 8.77 12.81; Pt61 8.36 6.44 12.77; Pt62 6.98 8.80 12.80; Pt63 5.61 11.19 12.86; Ti65 5.55 8.16 14.96; Cl66 3.78 7.47 16.09; Cl68 7.36 7.38 15.97; Cl69 5.60 10.50 15.28", "the saddle": "Pt52 7.00 13.64 12.80; Pt57 5.47 6.36 12.91; Pt58 4.17 8.74 12.84; Pt61 8.35 6.45 12.83; Pt62 6.98 8.87 12.88; Pt63 5.60 11.20 12.84; Ti65 6.33 7.57 14.77; Cl66 4.83 8.34 16.18; Cl68 8.19 6.56 15.57; Cl69 6.06 11.79 15.03", "the path's end": "Pt52 7.05 13.63 12.85; Pt57 5.50 6.35 12.94; Pt58 4.18 8.73 12.85; Pt61 8.35 6.43 12.81; Pt62 7.01 8.83 12.91; Pt63 5.62 11.12 12.82; Ti65 6.33 7.57 14.82; Cl66 4.82 8.55 16.11; Cl68 8.05 6.57 15.81; Cl69 6.25 12.42 14.78"}, "notes_on_the_results": {"doubts": ["Ti65–Cl69 parted between the path's start and intermediate 1, where no saddle was located, so the saddles given are those of other parts of the step.", "Intermediate 1 lies 0.49 eV above the path's start. No path up to it was converged, so a higher saddle may lie there.", "The program warned of the electronic state or energy of the lowest product (unconfirmed nonmagnetic state).", "At the saddle none of the step's own bonds is clearly forming or breaking: each is either well beyond a bond's length or little changed by the unstable mode, in which Cl69 moves most. So it's either a very loose saddle or that of another motion on the way, such as a group's turning. Values that rest on it are this path's, and a better path may lie lower.", "The program warned of the electronic state or energy of the surface before the step (unconfirmed nonmagnetic state).", "The program warned of the electronic state or energy of the path's start (unconfirmed nonmagnetic state).", "The program warned of the electronic state or energy of intermediate 1 (unconfirmed nonmagnetic state).", "The program warned of the electronic state or energy of the saddle (unconfirmed nonmagnetic state).", "The program warned of the electronic state or energy of the path's end (unconfirmed nonmagnetic state)."]}, "run_times": ["search for the lowest product with the learned potential PET-MAD and D3(BJ), 2 runs (69 atoms): 295 to 359 s each on 16 vCPUs (AMD EPYC).", "first guesses at the step's saddles with the learned potential PET-MAD and D3(BJ), 2 runs (69 atoms): 212 to 353 s each on 16 vCPUs (AMD EPYC, Intel Xeon).", "relaxations with a learned potential, and not DFT, 2 runs (69 atoms): 7 to 52 s each on one shared H100.", "checks of the proposed structures with the learned potential PET-MAD and D3(BJ), 3 runs (69 atoms): 16 to 50 s each on 8 vCPUs (AMD EPYC, Intel Xeon).", "r²SCAN+rVV10 relaxation in our DFT code, with the learned potential PET-MAD choosing the steps, 10 runs (64 to 69 atoms): 132 to 944 s each on 16 vCPUs (AMD EPYC, Intel Xeon).", "r²SCAN+rVV10 single point in our DFT code, with a search for lower electronic states, 14 runs (64 to 69 atoms): 1,314 to 4,098 s each on 16 vCPUs (AMD EPYC, Intel Xeon, Intel Xeon 6975P-C).", "r²SCAN+rVV10 relaxation of a molecule in our DFT code, with the learned potential PET-MAD choosing the steps (5 atoms): 52 s on 8 vCPUs (Intel Xeon).", "r²SCAN+rVV10 single point of a molecule in our DFT code, with a search for lower electronic states (5 atoms): 75 s on 8 vCPUs (Intel Xeon).", "search for the step's paths with the learned potential PET-MAD and D3(BJ) (69 atoms): 2,108 s on 16 vCPUs (AMD EPYC).", "searches for saddles and their ends with a learned potential, and not DFT, 3 runs (69 atoms): 15 to 203 s each on one shared H100.", "turning groups about their bonds, with no energies: 3 s on 4 vCPUs (Intel Xeon).", "r²SCAN+rVV10 search for saddles and their ends in our DFT code, with the learned potential PET-MAD choosing the steps (69 atoms): 6,458 s on 16 vCPUs (Intel Xeon).", "rev-vdW-DF2 single point in our DFT code, with a search for lower electronic states, 2 runs (69 atoms): 525 to 606 s each on 16 vCPUs (Intel Xeon).", "RPBE single point in our DFT code, with a search for lower electronic states, 2 runs (69 atoms): 354 to 588 s each on 16 vCPUs (AMD EPYC, Intel Xeon).", "rev-vdW-DF2 single points on 2 structures in our DFT code, with a search for lower electronic states (69 atoms): 1,095 s on 16 vCPUs (Intel Xeon 6975P-C).", "RPBE single points on 2 structures in our DFT code, with a search for lower electronic states (69 atoms): 1,137 s on 16 vCPUs (AMD EPYC 9755).", "r²SCAN+rVV10 force constants by finite differences in our DFT code, 3 runs (69 atoms): 2,044 to 2,958 s each on 16 vCPUs (Intel Xeon, Intel Xeon 6975P-C, Intel Xeon Platinum 8375C)."]}